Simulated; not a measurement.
{"material": "amorphous Zn₄₆In₂₆Hf₁₅Ga₁₃ oxide", "nominal_atomic_percent": {"Ga": 5.54, "Hf": 6.4, "In": 11.09, "O": 57.36, "Zn": 19.62}, "how_its_cells_were_made": "The learned potential PET-MAD-S 1.6 cooled 6 melts of about 100 atoms (starting temperature 3100 to 3600 K) at 69 to 79 K/ps, with its pressure corrected to DFT's, to 45% of their starting temperature, and then to 300 K in a few ps. VASP, in r²SCAN+rVV10 without spin, then relaxed each glass's atoms and volume at 0 K. Springs kept the hot anions from pairing. So fast a quench leaves more disorder than a real glass has, and the composition may really crystallise or unmix.", "cell": "Number 3 of 6. One cell's values scatter about the glass's.", "atoms_in_the_cell": {"Ga": 6, "Hf": 6, "In": 10, "O": 55, "Zn": 19}, "structure": {"method": "A learned potential's quench, last relaxed in r²SCAN+rVV10 by our DFT code.", "cubic_cell_side_angstrom": 10.649, "positions_angstrom": {"Ga": [[5.11, 8.23, 9.35], [0.68, 0.05, 10.35], [7.67, 8.36, 0.9], [9.0, 8.21, 7.61], [4.53, 4.27, 2.84], [5.4, 1.65, 1.29]], "Hf": [[7.51, 3.36, 2.88], [8.9, 9.16, 4.43], [5.94, 8.58, 6.34], [6.33, 5.5, 7.3], [7.38, 0.27, 9.15], [10.08, 2.84, 10.48]], "In": [[0.06, 0.09, 7.4], [0.55, 5.24, 7.88], [5.84, 5.74, 0.47], [1.13, 7.79, 9.85], [0.31, 1.66, 4.52], [8.14, 2.53, 6.26], [9.22, 5.35, 4.82], [6.68, 6.87, 3.78], [3.26, 3.01, 6.3], [3.66, 7.26, 3.54]], "O": [[5.71, 1.54, 10.1], [8.92, 9.94, 8.36], [6.89, 1.54, 7.52], [0.05, 5.65, 3.23], [7.91, 5.35, 3.1], [5.21, 6.11, 2.5], [4.02, 9.08, 6.81], [1.23, 9.63, 8.75], [10.0, 7.08, 8.64], [9.89, 4.37, 9.18], [6.24, 3.75, 1.18], [9.54, 0.27, 3.55], [8.38, 6.69, 0.64], [2.09, 6.59, 8.39], [0.26, 5.38, 5.92], [7.84, 10.07, 0.32], [7.6, 8.72, 2.74], [10.4, 1.12, 1.0], [0.4, 1.47, 9.08], [1.47, 3.35, 0.25], [8.36, 7.28, 4.95], [9.03, 3.64, 1.34], [7.35, 7.43, 7.5], [5.63, 6.55, 5.7], [0.83, 6.29, 0.64], [4.92, 3.97, 7.4], [2.39, 7.13, 5.21], [7.9, 4.59, 6.46], [5.22, 8.54, 4.23], [2.9, 5.18, 3.0], [8.39, 1.95, 9.78], [1.71, 0.93, 3.03], [7.17, 9.84, 5.36], [6.99, 1.38, 2.34], [3.49, 8.77, 10.01], [6.9, 5.05, 9.32], [8.92, 3.05, 4.33], [4.83, 6.79, 8.21], [5.99, 7.81, 0.25], [0.05, 8.53, 3.58], [2.24, 3.91, 7.94], [4.68, 0.08, 2.15], [1.42, 10.54, 5.72], [2.5, 8.42, 2.33], [3.4, 1.35, 7.99], [2.49, 0.56, 0.12], [3.95, 2.63, 2.06], [5.84, 3.66, 3.95], [3.92, 5.14, 10.63], [4.23, 1.43, 5.28], [1.81, 3.14, 4.84], [6.02, 9.55, 8.42], [9.99, 8.94, 6.21], [9.97, 1.68, 6.37], [0.35, 9.15, 0.67]], "Zn": [[7.04, 3.24, 10.1], [3.13, 7.36, 6.99], [3.28, 0.04, 6.15], [3.6, 1.21, 3.53], [6.12, 10.06, 3.31], [1.13, 8.6, 5.23], [1.49, 5.04, 4.42], [8.69, 0.55, 1.74], [9.53, 5.53, 1.71], [2.09, 2.0, 1.46], [8.73, 5.89, 9.56], [3.4, 9.64, 1.13], [3.54, 5.19, 8.78], [0.69, 10.02, 2.45], [0.81, 7.29, 2.3], [2.27, 5.04, 0.98], [5.19, 2.12, 8.21], [2.15, 2.41, 9.2], [3.12, 10.34, 8.95]]}}, "density": {"method": "The volume that VASP's r²SCAN+rVV10 gave after the learned potential's quench.", "known_error": "It was 4% from the measured density (root mean square) in 45 oxide glasses and dense films.", "g_per_cm3": 6.54}, "thermal_conductivity": {"method": "Calculated by the harmonic theory of Allen and Feldman, in r²SCAN+rVV10 without spin, by our plane-wave PAW DFT code. That relaxed the cell's atoms again at its volume, to 0.003 eV/Å, and found its force constants by perturbation theory, at 500 eV and Γ. They were interpolated to 4×4×4 wavevectors, with the long-ranged forces of the Born charges. A mode's diffusivity sums its couplings to the others by the heat flux, and we gave that sum's delta function a Gaussian's standard deviation of 1 meV, which is four spacings of the lower half of the modes. The modes have Bose–Einstein statistics, and the structure is frozen at every temperature. Anharmonicity, the long free paths of sound waves, any electrons' heat and a film's interfaces are left out.", "known_error": "It usually reads low, and it failed its check on films. For about 55 bulk oxide glasses at room temperature, it gave a median 0.8 of the measured value, and 0.65 to 1.1 for eight in ten. About a quarter of those were measured as diffusivities, which we multiplied by our own heat capacities. For 19 oxide and nitride films the median was 0.8 too, but that range was 0.5 to 1.6, and it predicted the changes between one laboratory's films no better than assuming none. In–Zn and In–Ga–Zn oxides read 0.45 to 0.75, and no oxide of Hf or Zr could be checked. Other temperatures are nearly unchecked, and the cold values can be much lower still, as Si₃N₄'s was at 100 K.", "at_300_k_w_per_m_k": 0.769, "along_x_y_and_z_at_300_k_w_per_m_k": [0.764, 0.8, 0.743], "by_temperature_w_per_m_k": {"100 K": 0.433, "150 K": 0.565, "200 K": 0.659, "250 K": 0.724, "300 K": 0.769, "400 K": 0.825, "500 K": 0.855, "600 K": 0.872}}, "dielectric_response": {"method": "Perturbation theory in r²SCAN+rVV10 by our DFT code, on a shifted 2×2×2 mesh, with the ions' part from the harmonic modes at Γ. One soft mode can dominate that part in a cell.", "known_error": "These weren't themselves checked against measurements. In 356 oxide cells both constants were a median 2% above those of a method in VASP, whose static constant erred by about 25% against measured oxides. That one was 1.6 to 1.8 times too high for five of nine films with much La or Zr, and only 0.4 to 0.6 of the four highest measured constants, those of Nb₂O₅, SrTa₂O₆, LaLuO₃ and a bismuth borate.", "electronic_dielectric_constant": 4.14, "static_dielectric_constant": 16.8, "mean_born_charges_e": {"Ga": 2.92, "Hf": 5.04, "In": 3.22, "O": -2.19, "Zn": 2.13}}, "run_times": ["r²SCAN+rVV10 relaxation, perturbation theory with a field and Allen–Feldman sums in our DFT code (96 atoms): 681 s on 16 vCPUs (AMD EPYC)."]}